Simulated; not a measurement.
{"formula": "RhHf3S6", "space_group": "R-3", "property": "band gap", "method": {"name": "HSE06, without phonons or spin–orbit coupling", "program": "dft", "known_error": "In our tests HSE06 left no gap in two magnets that are measured to have one of about 1 eV or more."}, "notes": ["The calculation keeps the crystal's symmetry, so it could miss a gap that needs orbitals or charges to order, or atoms to pair.", "Spin–orbit coupling, which is left out, can open a gap in a partly filled 4d or 5d shell.", "An atomic sphere holds only a third to three quarters of a 4d or 5d ion's spin.", "The remaining notes are on the crystal's structure and ground state.", "The magnetic orders were compared without spin–orbit coupling, which is strong on Rh, and can change which is lowest.", "r²SCAN can give a metal moments that are too large, or that the real one lacks, and can choose the wrong order."], "structure": {"cell": {"a": 6.209, "c": 17.634}, "sites": [["Rh", "3a", 0, 0, 0], ["Hf", "3b", 0, 0, 0.5], ["Hf", "6c", 0, 0, 0.1718], ["S", "18f", 0.0033, 0.3404, 0.7488]], "relaxed_in": "r²SCAN", "starting_structure": "a calculated one from the Alexandria database"}, "values": {"band_gap_eV": 0.0, "sizes_of_the_largest_moments_within_atomic_spheres_μB": {"Rh": 1.12}}, "ground_state": {"method": "r²SCAN", "program": "dft", "energy_above_hull_meV_per_atom": 85, "band_gap_eV": 0.0, "band_gap_with_spin_orbit_eV": 0.0, "magnetic_order": "antiferromagnetic"}, "run_times": {"this_property": ["HSE06 single point with band energies, 2 runs (20 atoms, 49 k-points, bands at 7 k-points, spin-polarised): 8.2 to 23 min each on 32 vCPUs (Intel Xeon).", "PBEsol+U single point, 6 runs (20 atoms, 16 k-points, spin-polarised): 13 to 63 s each on 4 vCPUs (Intel Xeon), summing to 4.4 min.", "PBEsol+U search for the lowest filling of the orbitals (20 atoms, 16 k-points, spin-polarised, light settings): 4.1 min on 4 vCPUs (Intel Xeon).", "Together these used 17 vCPU-hours."]}}